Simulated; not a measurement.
{"series": "A radical breaks one of a surface atom's bonds (the etchant: H; the surface: Si₀.₅Ge₀.₅(100)-(2×1), with one X on each dimer atom; the site: atom 49, (*Ge)(*GeX)(*Si)SiX; the bond: to *GeX (a dimer bond); the atom's end groups: X; the atom's bonds to the solid: 3; the atom that the radical attacks: the reacting one)", "what_changes": "the halogen X", "about": "These values are gathered from the members' own records, and the series may have further members that aren't given here. A pair of members is compared in the methods that have both. The methods disagree on it if two put it in opposite orders, each by more than any stated margin, and it's otherwise too close to tell if one is within that margin. Signs are counted likewise. A percentage is null where the mean size is within the margin. Agreement between methods doesn't show that they're right.", "quantities": [{"quantity": "the largest rise on the whole way from the reactants to the products, any desorption included, in eV", "methods_and_checks": ["Plane-wave PAW DFT on slabs in the DFT code, with no zero-point terms. A learned potential proposed the structures, r²SCAN+rVV10 converged them, and any other method is a single point on those. For five abstractions of H from silanes and germane by H or Br atoms in the gas, whose measured activation energies are 0.03 to 0.22 eV, r²SCAN+rVV10 and HSE06-D3(BJ) gave no barrier, and CCSD(T) on r²SCAN+rVV10's paths was 67% too low, so all missed our mark. The highest step of one atom's removal didn't predict the measured activation energies of eight whole etches of Si and SiO₂, and missed our mark. Three of those, all by halogens or their atoms, had a stage for which no path to a stable product was found, and the other five were off by 0.8 eV on average (about 80%). RPBE has no dispersion term, so can put a state that dispersion binds, as it does a large adsorbed molecule, far too high. The methods' agreement is therefore also counted without it. A value “on a cluster” is a hybrid's on the slab, corrected to the named method on a cluster that is cut from it, and so isn't independent of that hybrid's."], "members": [{"member": "F", "note": "No saddle was found. Its own record lists a doubt. Its path was found by leading the etchant in along one line, and a free one may react elsewhere first.", "r²SCAN+rVV10": 0.0}, {"member": "Cl", "note": "No saddle was found. Its own record lists a doubt.", "r²SCAN+rVV10": 0.0}]}, {"quantity": "the reaction energy, in eV", "methods_and_checks": ["Plane-wave PAW DFT on slabs in the DFT code, with no zero-point terms. A learned potential proposed the structures, r²SCAN+rVV10 converged them, and any other method is a single point on those. For five abstractions of H from silanes and germane by H or Br atoms in the gas, whose measured activation energies are 0.03 to 0.22 eV, r²SCAN+rVV10 and HSE06-D3(BJ) gave no barrier, and CCSD(T) on r²SCAN+rVV10's paths was 67% too low, so all missed our mark. The highest step of one atom's removal didn't predict the measured activation energies of eight whole etches of Si and SiO₂, and missed our mark. Three of those, all by halogens or their atoms, had a stage for which no path to a stable product was found, and the other five were off by 0.8 eV on average (about 80%). RPBE has no dispersion term, so can put a state that dispersion binds, as it does a large adsorbed molecule, far too high. The methods' agreement is therefore also counted without it. A value “on a cluster” is a hybrid's on the slab, corrected to the named method on a cluster that is cut from it, and so isn't independent of that hybrid's."], "members": [{"member": "F", "note": "Its own record lists a doubt.", "r²SCAN+rVV10": -1.93, "HSE06-D3(BJ)": -1.78, "rev-vdW-DF2": -2.05, "RPBE": -1.6, "ωB97M-V on a cluster": -1.95}, {"member": "Cl", "note": "Its own record lists a doubt. It's to the lowest product found. The path's own is -1.37 eV in r²SCAN+rVV10.", "r²SCAN+rVV10": -1.52, "HSE06-D3(BJ)": -1.44, "rev-vdW-DF2": -1.63, "RPBE": -1.27, "ωB97M-V on a cluster": -1.57}], "agreement": {"margin": 0.03, "all methods but RPBE and ωB97M-V on a cluster": {"on_each_member's_sign": {"agree": 2, "disagree": 0}, "on_each_pair's_order": {"agree": 1, "disagree": 0}}, "all methods": {"on_each_member's_sign": {"agree": 2, "disagree": 0}, "on_each_pair's_order": {"agree": 1, "disagree": 0}}, "HSE06-D3(BJ) against r²SCAN+rVV10": {"on_each_member's_sign": {"agree": 2, "disagree": 0}, "on_each_pair's_order": {"agree": 1, "disagree": 0}, "mean_difference": 0.115, "mean_absolute_difference_as_percent_of_the_mean_size": 6.7, "mean_absolute_difference_in_changes_between_members_as_percent_of_their_mean_size": 17.1}, "rev-vdW-DF2 against r²SCAN+rVV10": {"on_each_member's_sign": {"agree": 2, "disagree": 0}, "on_each_pair's_order": {"agree": 1, "disagree": 0}, "mean_difference": -0.115, "mean_absolute_difference_as_percent_of_the_mean_size": 6.7, "mean_absolute_difference_in_changes_between_members_as_percent_of_their_mean_size": 2.4}, "RPBE against r²SCAN+rVV10": {"on_each_member's_sign": {"agree": 2, "disagree": 0}, "on_each_pair's_order": {"agree": 1, "disagree": 0}, "mean_difference": 0.29, "mean_absolute_difference_as_percent_of_the_mean_size": 16.8, "mean_absolute_difference_in_changes_between_members_as_percent_of_their_mean_size": 19.5}, "ωB97M-V on a cluster against r²SCAN+rVV10": {"on_each_member's_sign": {"agree": 2, "disagree": 0}, "on_each_pair's_order": {"agree": 1, "disagree": 0}, "mean_difference": -0.035, "mean_absolute_difference_as_percent_of_the_mean_size": 2.0, "mean_absolute_difference_in_changes_between_members_as_percent_of_their_mean_size": 7.3}}}]}